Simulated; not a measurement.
{"formula": "TlI", "space_group": "Pm-3m", "property": "relaxed structure and formation energy", "method": {"name": "r²SCAN+rVV10", "program": "our DFT code", "known_error": "On compounds with a large volume per atom in our tests, it missed measured formation enthalpies by 0.06 eV per atom and volumes by 1.7% on average. Its competing phases and elements may have used any of our builds. Put on one zero, their energies agreed within 0.13 meV per atom in nine of ten, but about one magnetic run in fifty ended in another state."}, "notes": ["A learned potential took the relaxation's first steps, and DFT finished it. No distortion of lower symmetry was looked for, except any that an order of spins or orbitals brings, so the crystal may be unstable against one.", "The values with spin–orbit coupling rest on a further run, with no atom moved. All the others leave it out. In our tests on six compounds, our DFT code and VASP differed by 0.01 eV per atom on average in the coupling's effect on the formation energy.", "The hull is built from a list of measured and predicted phases of these elements, in the same method. Most of those were relaxed by a learned potential and then loosely by DFT, which in a few left the potential's cell as it was.", "Without spin–orbit coupling, which lowers free atoms of Tl, Pb, Bi and Po, the cohesive energy is too high.", "The formation energy is relative to hcp Tl and solid I₂.", "A real form can lie above another if it is made at high pressure or temperature. DFT can also misrank two forms, as r²SCAN puts rutile above anatase, and hcp Co above bcc.", "Without spin–orbit coupling, the gap in r²SCAN+rVV10 of a halide of Tl or Pb is typically about 10% too narrow.", "With spin–orbit coupling a gap in r²SCAN+rVV10 is usually too narrow, so it needn't be nearer the real one than the gap without."], "structure": {"cell": {"a": 4.186}, "sites": [["Tl", "1a", 0, 0, 0], ["I", "1b", 0.5, 0.5, 0.5]], "relaxed_in": "r²SCAN+rVV10", "before_relaxation": {"source": "a calculated one from the Materials Project", "space_group": "Pm-3m", "cell": {"a": 4.238}, "sites": [["Tl", "1a", 0, 0, 0], ["I", "1b", 0.5, 0.5, 0.5]]}}, "values": {"formation_energy_eV_per_atom": -0.715, "energy_above_hull_meV_per_atom": 9, "cohesive_energy_eV_per_atom": 2.62, "band_gap_eV": 1.88, "gap_is_direct": false, "least_direct_gap_eV": 2.34, "density_g_per_cm3": 7.5, "volume_Å3_per_atom": 36.67, "magnetic_order": "none", "formation_energy_with_spin_orbit_eV_per_atom": -0.629, "band_gap_with_spin_orbit_eV": 0.98, "least_direct_gap_with_spin_orbit_eV": 1.96, "dimensions_of_bonding": 3, "is_polar": false, "nearest_neighbours_Å": {"Tl–I": 3.62}, "neighbours": {"Tl": "8 I at 3.62 Å [TlI₈ cube]", "I": "8 Tl at 3.62 Å"}, "lowest_mixture_of_other_formulas": [{"formula": "Tl5I6", "space_group": "C2/m", "share_of_atoms": 0.917, "formation_energy_eV_per_atom": -0.602, "structure_is_from": "Alexandria"}, {"formula": "Tl", "share_of_atoms": 0.083}], "energy_above_that_mixture_meV_per_atom": -163}, "measured": ["The measured melting point is 715 K (quoted by Seko et al., arXiv:1310.1546, 2013).", "Measured on TlI (Cmcm): band gap 2.8 eV.", "Measured on TlI (Cmcm): band gap 2.79 eV.", "Measured on TlI (Cmcm): band gap 2.87 eV (single crystal, 2 K, polarised reflectance).", "Measured: cohesive energy 98.9 kcal/mol (CsCl type).", "Measured: density 7.45 g/cm³ (cubic, calculated from unit cell).", "Measured: density 7.45 g/cm³ (red cubic).", "Measured on TlI (Cmcm): formation enthalpy -29.7 kcal/mol (298 K).", "Measured on TlI (α): formation enthalpy -30.2 kcal/mol.", "Measured on TlI (Cmcm): formation enthalpy -124.3 kJ/mol (298 K).", "Measured: volume 36.99 Å³/atom (diffraction)."], "notes_on_the_results": {"notes": ["Through its 8 I, Tl shares faces with 6 Tl, edges with 12 Tl, and corners with 8 Tl.", "The crystal lies 9 meV per atom above another structure of this formula, a measured one (COD 9008981) in space group Cmcm. That structure has a formation energy of −0.724 eV per atom and 38.2 Å³ per atom, and is listed with 4 atoms in its primitive cell. On its own mesh of k-points, that structure's gap is 2.4 eV in r²SCAN+rVV10.", "The relaxed crystal is itself among the listed phases, one from the Materials Project, and the Materials Project or the COD lists a sample in its space group.", "No moments survive from a start with parallel spins.", "The band gap is indirect, from a point near k = (0.17, 0.17, 0.17) to R. The least direct gap lies at X. Here k is in the reciprocal axes of the conventional cell."]}, "run_times": {"relaxation_and_ground_state": ["Our DFT code, r²SCAN+rVV10 single point, 2 runs (2 atoms): 2 s (108 k-points, spin-polarised) and 2 s (5×5×5 k-mesh) on 4 vCPUs (AMD EPYC 9R45).", "Our DFT code, r²SCAN+rVV10 relaxation, 2 runs (2 atoms): 4 s (500 k-points, 4 steps) and 6 s (108 k-points, 5 steps) on 4 vCPUs.", "Our DFT code, r²SCAN+rVV10 single point with band energies, 3 runs (2 atoms, 128 k-points): from 2 s (bands at 18 k-points) to 3 s (bands at 7 k-points) on 4 vCPUs, summing to 8 s.", "Our DFT code, r²SCAN+rVV10+SOC single point with band energies, 2 runs (2 atoms, 5×5×5 k-mesh): 3 s (bands at 8 k-points) and 4 s (with a search for the band edges over many further k-points) on 4 vCPUs.", "Together these used 1.9 vCPU-minutes."]}}